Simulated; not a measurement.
{"formula": "Ba5Re3O15Cl", "space_group": "P6_3cm", "property": "point defect", "of": {"defect": "Mo on Re's site"}, "method": {"name": "r²SCAN supercell at one k-point, searched from several starting structures in PBEsol, corrected for its size, and set against HSE06's band edges", "program": "VASP 6.6.1, with our DFT code for the band edges and the permittivity, and pydefect 0.10.1 for the correction", "known_error": "Twenty-four acceptors' levels were 0.26 eV from measured ones on average, and mostly too deep; formation energies were 0.5 eV off for Schottky and Frenkel pairs, nearly all in halides, and a like calculation of neutral oxygen vacancies was 0.8 eV off."}, "notes": ["Charges from +1 to −1 were calculated, in a supercell of 96 atoms whose images lie 11.0 Å apart. There, at one mean-value k-point, away from Γ, VASP relaxed ten defect structures with PBEsol, and then, with r²SCAN, the best at each charge that the defect held. A relaxation stops, often at its first step in the second functional, once it is predicted to gain under 4 meV more in the first or 8 meV in the second, and that gain is counted. One that runs out of steps may have up to 50 meV left. The size correction (after Kumagai and Oba) uses a static permittivity of 10.9 to 12.0 by axis.", "The band edges are HSE06's, by our DFT code, 4.1 eV apart. Aligned by the mean electrostatic potential, HSE06's valence-band top lies 0.75 eV below r²SCAN's, and its conduction-band bottom 0.34 eV above r²SCAN's, whose gap is 3.01 eV with the supercell's settings. These values leave out spin–orbit coupling, which narrows the ground state's gap by 0.03 eV. Unless it is said below, a deep level stays put while those edges move, so its depth changes by that edge's shift.", "This Mo has no valence electron left to give once the defect's charge is −1, so at +1 the further holes are on the host's atoms. Only the nearest neighbours are listed, so longer bonds may be left out.", "The remaining notes are on the crystal's structure and ground state.", "The gap in r²SCAN is typically 20 to 30% too narrow, by our tests."], "caution": "Some of these results are doubtful; see the notes after them.", "values": {"stable_charges": null, "transition_levels": null}, "structure": {"cell": {"a": 10.963, "c": 7.811}, "sites": [["Ba", "4b", "1/3", "2/3", 0], ["Ba", "6c", 0.2632, 0, 0.2396], ["Re", "6c", 0.3916, 0, 0.7946], ["O", "6c", 0.2965, 0, 0.6165], ["O", "12d", 0.1304, 0.5527, 0.2551], ["O", "12d", 0.1316, 0.3897, 0.9353], ["Cl", "2a", 0, 0, 0.4565]], "relaxed_in": "r²SCAN", "starting_structure": "a calculated one from the Materials Project"}, "ground_state": {"method": "r²SCAN", "program": "our DFT code", "energy_above_hull_meV_per_atom": 0, "magnetic_order": "none"}, "notes_on_the_results": {"notes": ["The defect's levels aren't settled, since at a charge of +1 a run didn't finish or didn't settle.", "The study goes on without counting those runs of the defect, so none of the numbers below is settled. As the Fermi level rises through the gap, the defect's charge goes from +1 to 0, then −1. (+1/0) lies 1.02 eV above the valence-band top and 3.08 eV below the conduction-band bottom. (0/−1) lies 1.67 eV above the valence-band top and 2.43 eV below the conduction-band bottom. A missing state could only deepen the acceptor level.", "At a charge of −1, it has 5 O at 1.76 to 1.89 Å, where Re had 5 O at 1.74 to 1.84 Å. At a charge of 0, with one unpaired electron and 90% of the atoms' spin on two O, it has 5 O at 1.75 to 1.94 Å, where Re had 5 O at 1.74 to 1.84 Å. At a charge of +1, it has 5 O at 1.73 to 1.98 Å, where Re had 5 O at 1.74 to 1.84 Å, and one O atom has moved 2.1 Å off its site, and two O have formed a bond of 1.50 Å.", "Formation energy, not settled: 0.19 eV with the Fermi level in mid-gap (−0.45 eV at the valence-band top and −1.86 eV at the conduction-band bottom), under the conditions of growth that favour the defect most, with chemical potentials, counted from the elements at 0 K, of −7.25 eV for Mo and −6.32 eV for Re, in equilibrium with O₂ gas at 1000 K and 1 bar, solid Ba₂MoO₅ (structure by analogy), solid BaMoO₄ from the Materials Project and solid Ba₃MoO₅Cl₂ (structure by analogy). Where the energy is below zero, the defect would form until it had moved the Fermi level.", "At a charge of 0 the defect can capture an electron from the conduction-band bottom, which frees 2.43 eV. Its luminescence isn't settled, since its levels aren't, so these numbers are only for information. The atoms then move, by 5.0 amu^½ Å in mass-weighted distance, and give 1.55 eV to phonons, so the emission peaks at 0.88 eV. Of that relaxation, 0.28 eV is the correction for the cell's size, mostly for the ions' polarisation beyond it. The motion and its forces are only those within the cell. By the forces that set off that motion, the phonons' mean energy is 53 meV, and so the Huang–Rhys factor is 29. That makes the band 0.67 eV wide at half its height in the cold, and 0.77 eV at 300 K. The two states' parabolas cross 0.12 eV up, which is the classical barrier to capture without light. Any error in HSE06's gap passes into these energies.", "At a charge of +1 at least one starting structure didn't settle, or rearranged the whole cell, and is left out. Where Mo has a partly filled d or f shell, its levels are less sure, since r²SCAN misplaces such a shell."]}, "run_times": {"this_property": ["Our DFT code, r²SCAN single point (48 atoms, 3×3×3 k-mesh): 29 s on 4 vCPUs (AMD EPYC 9R45).", "Our DFT code, HSE06 single point with band energies (48 atoms, 12 k-points, bands at 1 k-point): 3.5 min on 32 vCPUs (Intel Xeon).", "Our DFT code, r²SCAN single point with band energies (48 atoms, 36 k-points, bands at 4 k-points): 27 s on 16 vCPUs (Intel Xeon).", "Our DFT code, r²SCAN DFPT Γ-point phonons, permittivity and Born charges with their ground state (48 atoms, 3×3×3 k-mesh, further k-points of its own for the field's response): 11 s on one H100 GPU.", "pydefect, finite-size charge corrections, 10 runs: 2 to 4 s each on 4 vCPUs (AMD EPYC), summing to 27 s.", "Its runs, timed or not, include those on the perfect crystal, and any on an element, but not those behind its hull of competing phases."]}}